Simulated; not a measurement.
{"formula": "Mg5Se4S", "space_group": "Immm", "property": "point defect", "of": {"defect": "Tb on Mg's site", "site": ["Mg", "4i", 0, 0, 0.4055]}, "method": {"name": "HSE06 supercell at one k-point, with the atoms held where r²SCAN left them after a search in PBEsol, and corrected for its size, with the 4f electrons of Tb held in the core, as many as Tb³⁺ has", "program": "VASP 6.6.1, with our DFT code for the band gap and the permittivities, and pydefect 0.10.1 for the correction", "known_error": "This sort of defect wasn't checked systematically, but donors' levels deeper than 0.1 eV were 0.3 eV from measured ones on average, and anion vacancies' 0.5 eV; any level at which the 4f shell of Tb gains or loses an electron is missing, and so is any charge that needs one."}, "notes": ["Only the nearest neighbours are listed, so longer bonds may be left out.", "The remaining notes are on the crystal's structure and ground state.", "The gap in r²SCAN is typically 20 to 30% too narrow, by our tests."], "caution": "Some of these results are doubtful; see the notes after them.", "values": {"host_band_gap_eV": 2.69, "stable_charges": [1, 0], "transition_levels": [{"charges": "+1/0", "above_valence_band_eV": 2.68, "below_conduction_band_eV": 0.01, "kind": "shallow donor"}]}, "structure": {"cell": {"a": 3.83, "b": 5.422, "c": 19.167}, "sites": [["Mg", "2a", 0, 0, 0], ["Mg", "4i", 0, 0, 0.2016], ["Mg", "4i", 0, 0, 0.4055], ["Se", "4j", 0.5, 0, 0.0991], ["Se", "4j", 0.5, 0, 0.302], ["S", "2d", 0.5, 0, 0.5]], "relaxed_in": "r²SCAN", "starting_structure": "a calculated one from the Alexandria database"}, "ground_state": {"method": "r²SCAN", "program": "our DFT code", "energy_above_hull_meV_per_atom": 17, "magnetic_order": "none"}, "notes_on_the_results": {"notes": ["Charges from +1 to −1 were calculated, in a supercell of 60 atoms whose images lie 11.5 Å apart. There, at one mean-value k-point, away from Γ, VASP relaxed 13 defect structures with PBEsol, and then, with r²SCAN, the best at each charge that the defect held. A relaxation stops, often at its first step in the second functional, once it is predicted to gain under 4 meV more in the first or 8 meV in the second, and that gain is counted. One that runs out of steps may have up to 50 meV left. The size correction (after Kumagai and Oba) uses a static permittivity of 16.7 to 18.6 by axis. Of three sites it is on the one that is lowest at a charge of +1, by 0.04 and 0.07 eV in PBEsol. Its other charges were started only there, and on another site its levels may differ.", "VASP then ran HSE06 on two of the defect's structures and on the perfect cell, with the atoms held. Those are the states that were stable in r²SCAN or might become so, and the hybrid hasn't tested any other charge. The valence-band top is the perfect cell's highest level, moved by r²SCAN's step from its k-point to the true top, and the gap of 2.7 eV is HSE06's by our DFT code.", "As the Fermi level rises through the gap, the defect's charge goes from +1 to 0. (+1/0) is shallow: no deeper state of its electron was found, and a hydrogen-like model with a calculated band mass of 0.32 free-electron masses binds it by roughly 0.014 eV. No negative state was found to be stable in the gap.", "Counting from the valence-band top, the study from r²SCAN's energies, in the same gap, has (+1/0) shallow, about 0.014 eV from the conduction-band bottom by a hydrogen-like model.", "At a charge of +1, it has 2 S at 2.70 Å and 4 Se at 2.79 to 2.82 Å, where Mg had 2 S at 2.64 Å and 4 Se at 2.71 to 2.76 Å.", "The 4f electrons of Tb are held in the core, so any band edge, level or trapping that they would bring is left out. At a charge of −1 the extra electrons spread widely from each of the search's usual starting structures that settled in PBEsol, whose conduction band lies too low. So four distorted starting structures were relaxed again at a k-point where that band lies 0.44 eV higher. None gave a settled structure with those electrons localised in the gap. A DX centre isn't ruled out.", "A shallow level's depth isn't the hybrid's own, since the model takes its mass and permittivity from the study in r²SCAN. HSE06 often makes so wide a gap too narrow, by a few tenths of an eV or, in the widest, by over 2 eV, so levels may lie further from one edge or both than is given, and one just inside the true gap may be missed."]}, "run_times": {"this_property": ["Our DFT code, r²SCAN single point (10 atoms, 48 k-points): 8 s on 4 vCPUs (AMD EPYC).", "Our DFT code, HSE06 single point with band energies (10 atoms, 64 k-points, bands at 1 k-point): 61 s on 16 vCPUs (AMD EPYC).", "Our DFT code, r²SCAN single point with band energies (10 atoms, 144 k-points, bands at 4 k-points): 11 s on 4 vCPUs (AMD EPYC).", "Our DFT code, r²SCAN DFPT Γ-point phonons, permittivity and Born charges with their ground state (10 atoms, 80 k-points, further k-points of its own for the field's response): 34 s on 16 vCPUs (AMD EPYC).", "pydefect, finite-size charge corrections, 16 runs: 2 to 3 s each on 4 vCPUs, summing to 39 s.", "Its runs, timed or not, include those on the perfect crystal, and the semilocal search for the defect's structures."]}}